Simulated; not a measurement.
{"formula": "SnVCl6", "space_group": "P-31c", "property": "magnetocrystalline anisotropy and orbital moments", "method": {"name": "r²SCAN with spin–orbit coupling, in the projected form, by second variation", "program": "dft", "known_error": "On insulators with first-row d³ or high-spin d⁵ ions in our tests, it missed the measured anisotropy by up to 0.35 meV per magnetic atom. On eight of those in the DFT code, second variation missed by up to 0.13 meV, which was half of that crystal's measured value, and gave the wrong sign for one with a tiny anisotropy. r²SCAN has no unique form for spins that can tilt. On 60 random magnets with small cells, in the DFT code but with older PAW data and coarser k-meshes, the spin–orbit part in its multicollinear form, which we trust less, differed from the projected form's by a median of 21%, and had the other sign for 6. In the projected form, second variation came within 10% of self-consistent runs for 56 of the 58 of those that had both."}, "notes": ["These values belong to the calculated collinear order, which may well not be the real one, and another order would have others.", "Spin–orbit coupling is added to the collinear state by second variation. In r²SCAN the spin moments within atomic spheres are V ±2.34 μB. This calculation leaves out the U, so its moments and gap differ from the ground state's. Without spin–orbit coupling, and on a rough k-mesh, the gap is about 0.9 eV.", "The anisotropy is for 0 K, and includes the dipolar energy. We haven't tested the orbital moments against measurements.", "The remaining notes are on the crystal's structure and ground state.", "In our tests on five chlorides and bromides, the gap in r²SCAN with a U was up to 1.5 eV too narrow.", "r²SCAN+U+rVV10 can choose the wrong magnetic order, or give one to a crystal that really has none."], "caution": "The crystal's structure or ground state is in some doubt; see the notes after the results.", "values": {"anisotropy_constant_MJ_per_m3": 0.016, "anisotropy_energy_meV_per_magnetic_atom": 0.02, "easy_axis": "[0.36 0 1]", "hard_axis": "[120]", "direction_is_clear_of_the_known_error": false, "orbital_moments_μB": {"spins along [0.36 0 1]": {"V": -0.026}, "spins along [1 0 −0.10]": {"V": -0.026}}}, "structure": {"cell": {"a": 6.274, "c": 11.708}, "sites": [["Sn", "2a", 0, 0, 0.25], ["V", "2c", "1/3", "2/3", 0.25], ["Cl", "12i", 0.0177, 0.3333, 0.1312]], "relaxed_in": "r²SCAN+U+rVV10 (U = 1 eV on V)", "starting_structure": "a guess, made by putting other elements into another crystal's structure, and relaxing or resizing it with learned potentials"}, "ground_state": {"method": "r²SCAN+U+rVV10", "program": "dft", "energy_above_hull_meV_per_atom": 0, "magnetic_order": "antiferromagnetic"}, "notes_on_the_results": {"notes": ["In the calculated order, spins are opposed in 2/3 of the V–V pairs at 6.27 Å and in 1/3 at 6.88 Å. The real crystal's pattern can be another.", "The easiest direction comes out as [0.36 0 1]. Spins along [1 0 −0.10] cost 0.0195 meV per magnetic atom more, and along [120], the hardest, 0.0261. The barrier between the first two is K = 0.0157 MJ/m³. K is less than semilocal functionals usually miss by in an insulator, so which direction is easier isn't settled. The order has less symmetry than the crystal, and this is for the domain whose spins are reversed by the shortest step along [110] and kept by that along a.", "In meV per magnetic atom, the energy along [1 0 −0.10] less that along [0.36 0 1] is made of +0.0213 from spin–orbit coupling in second variation and −0.0018 from the dipolar fields between the atoms (without a sample's shape). Half the change in each element's spin–orbit energy is Sn +0.0019, V +0.0124, Cl +0.0071. That splits what two elements cause together equally between them, and would add up to the first part if second order were exact.", "Orbital moments are means over a site's atoms, projected on orthogonalised (Löwdin) atomic orbitals, in second variation, and positive where parallel to the atom's spin.", "The dipolar part is summed over the spin density of the run without spin–orbit coupling. It leaves out each atom's field on itself, taking an atom to be all the points that lie nearest to it. With touching spheres as the atoms, it would be −0.0012 meV per magnetic atom, in place of −0.0018.", "In its projected form, r²SCAN sees the spin density only along the direction that is being tested, so a tilt of the spins away from that direction has no exchange field.", "The finest k-mesh has 192 points, with a smearing of 0.05 eV. The directions are compared by their free energies at that smearing. The PAW data and the cutoff, of 429 eV, are the defaults of the DFT code.", "The remaining notes are on the crystal's structure and ground state.", "A non-collinear magnetic order, of which none was calculated, is likely to be lower."]}, "run_times": {"this_property": ["r²SCAN single point, 2 runs (32 atoms, spin-polarised): 30 s (24 k-points) and 31 s (18 k-points) on 8 vCPUs (Intel Xeon).", "NumPy and SciPy, dipolar sum over the spin density: 25 s on 8 vCPUs (Intel Xeon).", "r²SCAN single point with force-theorem magnetic anisotropy, continued from the converged state, 2 runs (32 atoms, 24 k-points, spin-polarised): 1.9 min and 5.3 min (192-point k-mesh for the non-self-consistent bands) on 8 vCPUs (Intel Xeon).", "Together these used 69 vCPU-minutes."]}}